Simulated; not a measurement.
{"formula": "Co21Sn2B6", "space_group": "Fm-3m", "property": "vacancy", "of": {"defect": "Sn vacancy", "ends_as": "Co on Sn's site, 4.5 Å from a vacancy of Co", "charge": 0}, "method": {"name": "r²SCAN supercell, relaxed in a fixed cell", "program": "dft", "known_error": "In 25 pure metals the vacancy's energy was 0.3 eV from the measured one on average and up to 1.1 eV off; no alloy or metallic compound was checked, and of magnetic compounds only two oxides, whose O vacancies were 0.3 and 0.9 eV too high."}, "notes": ["It is in a ferromagnetic supercell of 116 atoms that repeats every 10.5 Å.", "The values leave out spin–orbit coupling.", "The remaining notes are on the crystal's structure and ground state.", "r²SCAN puts the magnetic metals Cr, Fe and Co too low in energy beside many of their compounds, so one that has been made can seem unstable, most of all where that element is among its competing phases. r²SCAN puts grey tin, the reference for Sn, about 0.1 eV per atom too far below white tin, the metal (against the real difference in Mehl et al., arXiv:2010.07168). So a metal's formation energy can be about 0.1 eV too high for each Sn atom, as our fit to measured intermetallics also finds, with a wide scatter. That changes its energy above the hull only where elemental Sn is a competing phase.", "r²SCAN can give a metal moments that are too large, or that the real one lacks, and can choose the wrong order."], "caution": "Some of these results are doubtful; see the notes after them.", "values": {"formation_energy_with_its_atom_put_in_its_element_eV": 0.99, "the_same_with_no_atom_moved_eV": 2.36, "element_as": "grey Sn (space group Fd-3m)", "change_of_net_moment_muB": 0.5}, "structure": {"cell": {"a": 10.514}, "sites": [["Co", "4a", 0, 0, 0], ["Co", "32f", 0.3856, 0.3856, 0.3856], ["Co", "48h", 0, 0.1704, 0.1704], ["Sn", "8c", 0.25, 0.25, 0.25], ["B", "24e", 0.2737, 0, 0]], "relaxed_in": "r²SCAN", "starting_structure": "a calculated one from the Materials Project"}, "ground_state": {"method": "r²SCAN", "program": "dft", "energy_above_hull_meV_per_atom": 39, "magnetic_order": "ferromagnetic"}, "notes_on_the_results": {"notes": ["Relaxing moves the nearest atoms: 16 Co by 0.02 to 0.15 Å inwards. One Co atom moves into the empty site and leaves its own, so the defect is an antisite, 4.5 Å from a vacancy of Co. The distances that shorten by 0.4 Å or more, to under 3.6 Å, are 1 Co–Co from 7.02 to 2.30 Å, 3 Co–Co from 4.40 to 2.33 Å, 6 Co–Co from 6.55 to 2.84 Å and 3 Co–Co from 4.90 to 2.84 Å.", "A learned potential (PET-OMat) gave DFT its first guess, and found no other low minimum by pushing the atoms around this vacancy. The potential also relaxed nearby atoms of other elements into the empty site. Only its lowest result was a further starting structure for DFT, with one Co moved in from 4.6 Å away, though the nearest Co lies at 2.5 Å. That led to the lowest form. A form with the site still empty could persist behind a barrier, which wasn't calculated. Such a search can miss a still lower form. Also relaxed: the same site from its first guess, 0.22 eV higher (its largest move is Co's 0.31 Å).", "The crystal lies above a mixture that has elemental Sn, so Sn's chemical potential in it may be above the element's, which would raise the energy by as much."]}, "run_times": {"this_property": ["Choice of a supercell: 1 s on 16 vCPUs (AMD EPYC).", "The learned potential PET-OMat, relaxations of a supercell with a vacancy (115 atoms, 1 defect position): 36 s on 16 vCPUs (AMD EPYC).", "r²SCAN relaxation in a fixed cell, 4 runs (3×3×3 k-mesh, spin-polarised): from 5.2 min (115 atoms, 6 steps) to 15 min (116 atoms, 5 steps) on 16 vCPUs, summing to 39 min.", "r²SCAN single point, 5 runs (spin-polarised): from 36 s (29 atoms, 8×8×8 k-mesh) to 15 min (115 atoms, 3×3×3 k-mesh) on 16 vCPUs, summing to 38 min.", "r²SCAN single point (29 atoms, 108 k-points, spin-polarised): 42 s on 4 vCPUs (AMD EPYC).", "r²SCAN single point (115 atoms, 128 k-points, spin-polarised): 10 min on 32 vCPUs (Intel Xeon).", "Together these used 26 vCPU-hours.", "Its runs, timed or not, include those on the perfect crystal, but not any shared ones behind its element's energy.", "Besides those, the learned potential PET-OMat, relaxations with an atom of another element moved into the empty site: 35 min on 16 vCPUs (AMD EPYC), for 64 vacancies at once."]}}